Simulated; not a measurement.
{"formula": "FrIrF6", "space_group": "C2/m", "property": "effective masses", "method": {"name": "r²SCAN without spin–orbit coupling or phonons, as the bare bands' conductivity masses, averaged over each edge's carriers at 300 K", "program": "The DFT code and BoltzTraP2 26.3.1"}, "notes": ["A carrier's mass is the harmonic mean over directions.", "The distance to the next band is the least at one k-point, among the states within 0.1 eV of the edge.", "The masses are averaged over magnetic domains.", "Spin–orbit coupling on its heavy atoms can change the masses markedly.", "The moments are held in their order, which a real crystal may have lost at 300 K. Another order, even of nearly the same energy, can halve or double a heavy mass.", "Values are capped at 50 mₑ. A heavier mass is only rough, and the interpolation's noise can make it far too light.", "The remaining notes are on the crystal's structure and ground state.", "Nearly all the compounds of Fr from which the hull is built are copies of like elements' compounds, so a missing competing phase is likelier than usual.", "The magnetic orders were compared without spin–orbit coupling, which is strong on Ir, and can change which is lowest.", "r²SCAN can choose the wrong magnetic order, or give one to a crystal that really has none."], "caution": "Some of these results are doubtful; see the notes after them.", "values": {"electron_mass_mₑ": 40, "electron_masses_by_direction_mₑ": {"at 7° from the normal to the bc plane": 24, "at 7° from c": "over 50", "along b": "over 50"}, "electron_density_of_states_mass_mₑ": 19, "effective_density_of_conduction_states_at_300_K_per_cm3": 2.1e+21, "distance_to_the_next_conduction_band_of_its_spin_eV": 0.0, "hole_mass_mₑ": 20, "hole_masses_by_direction_mₑ": {"at 14° from c": 13, "along b": 17, "at 14° from the normal to the bc plane": "over 50"}, "hole_density_of_states_mass_mₑ": 14, "effective_density_of_valence_states_at_300_K_per_cm3": 1.3e+21, "distance_to_the_next_valence_band_of_its_spin_eV": 0.48}, "structure": {"cell": {"a": 10.388, "b": 5.666, "c": 6.453, "beta": 124.61}, "sites": [["Fr", "2a", 0, 0, 0], ["Ir", "2d", 0, 0.5, 0.5], ["F", "4i", 0.4113, 0, 0.6903], ["F", "8j", 0.1453, 0.2694, 0.7163]], "relaxed_in": "r²SCAN", "starting_structure": "a guess, made by putting other elements into another crystal's structure, with its cell estimated from like compounds, by learned potentials and a fit to DFT's volumes"}, "ground_state": {"method": "r²SCAN", "program": "dft", "energy_above_hull_meV_per_atom": 0, "magnetic_order": "antiferromagnetic"}, "notes_on_the_results": {"notes": ["Electrons: 24.4 mₑ at 7° from the normal to the bc plane, 53 at 7° from c and 66 along b, with a harmonic mean of 40.0. Their density-of-states mass, with all bands and valleys, is 19.4 mₑ. At the edge's own wavevector, the next band of its spin lies 0.04 eV higher. Among the states within 0.1 eV of the edge, that vertical distance falls to zero.", "Holes: 13.3 mₑ at 14° from c, 17.3 along b and 57 at 14° from the normal to the bc plane, with a harmonic mean of 19.9. Their density-of-states mass, with all bands and valleys, is 14.0 mₑ. At the edge's own wavevector, the next band of its spin lies 0.49 eV lower. Among the states within 0.1 eV of the edge, that vertical distance falls to about 0.48 eV.", "The gap of these bands, 0.44 eV, is well under HSE06's, 1.93, so their edges may be other states than the real ones, or have other shapes.", "The magnetic cell is twice as large as the crystal's primitive cell. That folds the bands, so the next band can be the same one, brought from another wavevector.", "The remaining notes are on the crystal's structure and ground state.", "The crystal's relaxation began in space group R-3m with 8 atoms in the primitive cell, and didn't keep that symmetry.", "Without a U, the gap in r²SCAN of a compound with moments on an open d shell can be several times too narrow.", "By the formula's charges, its Ir has four 5d electrons, and in an octahedron spin–orbit coupling usually leaves such an ion with no moment (J = 0). So the real crystal may well have no moments on Ir, and no order of them. In our tests K₂OsBr₆ and Ba₂YIrO₆ kept their moments even with the coupling, though both are really non-magnetic (Warzanowski et al., doi:10.1103/PhysRevB.108.125120, 2023; and Hammerath et al., arXiv:1707.06027, 2017)."], "on_the_method": {"known_error": "We have no test on magnets or on bands as narrow as its electrons' and holes', whose masses depend strongly on the functional, and whose real carriers often hop as small polarons."}}, "run_times": {"this_property": ["r²SCAN single point with band energies, 4 runs (16 atoms, 140 k-points, spin-polarised): from 58 s to 2.4 min (both of those: bands at 320 k-points) on 16 vCPUs (Intel Xeon), summing to 5.9 min.", "BoltzTraP2, band interpolation and Boltzmann transport (16 atoms, 8 bands, 187 irreducible k-points): 4 s on 4 vCPUs (Intel Xeon).", "Together these used 95 vCPU-minutes."]}}